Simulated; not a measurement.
{"formula": "C28H22Cl4N2Pt", "space_group": "P-1", "property": "refractive index and optical absorption", "method": {"name": "r²SCAN+rVV10 by independent particles, moved to HSE06's gap, without excitons, local fields, phonons or spin–orbit coupling", "program": "dft", "known_error": "In our tests on three crystals of molecules or rare-gas atoms the refractive index was 6 to 9% too high, partly because their relaxed cells are denser than the measured ones."}, "notes": ["If p, d or f levels of Pt form a band edge, spin–orbit coupling mixes them, which can brighten a weak or forbidden transition, though not one that parity forbids, and can shrink the spread between polarisations.", "If this gap lies between the filled and the empty d levels of Pt, excitations within that shell can absorb light far below it.", "The onsets rest on HSE06's gap, which is too narrow in such crystals, and leave out excitons, which lower a real edge and so take back much of that error, or reverse it. In our two tests, that gap lay 0.3 and 0.4 eV above the measured edge of absorption."], "caution": "Some of these results are doubtful; see the notes after them.", "values": {"refractive_index_at_long_wavelengths": 1.81, "electronic_permittivity": 3.28, "refractive_index_at_589_nm": 1.87, "refractive_index_at_589_nm_by_polarisation": {"at 50° from b": 1.8, "at 40° from c": 1.87, "at 40° from b": 1.96}, "birefringence_at_long_wavelengths": 0.136, "birefringence_at_589_nm": 0.161, "abbe_number": null, "onset_of_direct_absorption_at_1_per_μm_eV": 2.65, "onset_above_band_gap_eV": 0.06, "onset_of_direct_absorption_at_10_per_μm_eV": 3.99, "direct_absorption_at_589_nm_per_μm": 0, "efficiency_of_an_ideal_solar_cell_0.5_μm_thick_by_direct_absorption_percent": 6.4}, "structure": {"cell": {"a": 5.779, "b": 10.859, "c": 10.995, "alpha": 90.12, "beta": 99.06, "gamma": 99.72}, "sites": [["N", "2i", 0.2791, 0.0958, 0.1012], ["H", "2i", 0.0255, 0.5601, 0.7212], ["H", "2i", 0.0377, 0.3382, 0.767], ["H", "2i", 0.0851, 0.8768, 0.606], ["H", "2i", 0.099, 0.9237, 0.3867], ["H", "2i", 0.2121, 0.7785, 0.7835], ["H", "2i", 0.2202, 0.5664, 0.0861], ["H", "2i", 0.2321, 0.3454, 0.1278], ["H", "2i", 0.2817, 0.2477, 0.5981], ["H", "2i", 0.2983, 0.2972, 0.3801], ["H", "2i", 0.4136, 0.2745, 0.8633], ["H", "2i", 0.4141, 0.8615, 0.2843], ["Pt", "1a", 0, 0, 0], ["C", "2i", 0.1909, 0.5323, 0.7634], ["C", "2i", 0.1979, 0.4076, 0.7886], ["C", "2i", 0.2234, 0.8494, 0.561], ["C", "2i", 0.232, 0.8763, 0.4381], ["C", "2i", 0.3794, 0.7569, 0.7613], ["C", "2i", 0.396, 0.6218, 0.7926], ["C", "2i", 0.3926, 0.7871, 0.6266], ["C", "2i", 0.4099, 0.3717, 0.8426], ["C", "2i", 0.3854, 0.5394, 0.1293], ["C", "2i", 0.4098, 0.8416, 0.3806], ["C", "2i", 0.392, 0.4143, 0.1538], ["C", "2i", 0.4198, 0.2198, 0.5535], ["C", "2i", 0.4354, 0.1588, 0.1604], ["C", "2i", 0.4283, 0.2471, 0.4307], ["Cl", "2i", 0.1778, 0.035, 0.8241], ["Cl", "2i", 0.156, 0.8155, 0.0308]], "relaxed_in": "r²SCAN+rVV10", "starting_structure": "a measured one from the Crystallography Open Database"}, "ground_state": {"method": "r²SCAN+rVV10", "program": "dft", "energy_above_hull_meV_per_atom": 234, "magnetic_order": "none"}, "notes_on_the_results": {"notes": ["Every transition is moved up by 0.77 eV, which makes the least direct gap 2.59 eV, as in HSE06. That is also its band gap.", "The transition across r²SCAN+rVV10's least direct gap, at Γ, is forbidden or nearly so: its Kane energy 2|p|²/m is under 0.01 eV. The first transition at that point whose mean Kane energy is 1 eV or more lies 2.91 eV higher.", "Some polarisation reaches 1 per μm at 2.63 eV, and at 3.93 eV all of them do, a spread of 1.30 eV. The first polarisation lies at 25° from b and the last at 41° from a, 55° apart. In between, the strongest absorption falls back to 0.48 per μm, at 2.96 eV.", "Up to 10 eV, the mean ε₂, smoothed by 0.1 eV, has 6 peaks, of which the lowest in energy and the most prominent are 0.33 at 3.3 eV, 1.2 at 4.0 eV, 5.9 at 6.0 eV and 1.5 at 7.3 eV.", "The mean index rises by 0.0676 from 656 to 486 nm, for an Abbe number of 12.9, which doesn't count, since the crystal absorbs at or near those wavelengths.", "Sunlight (AM1.5G) offers 5.1 mA/cm² above the band gap of 2.59 eV, of which a film 500 nm thick on a mirror, with no reflection at its front, absorbs 3.0. With only the radiative loss of a perfect absorber with that gap, a film's efficiency would be 6.4%.", "Spin–orbit coupling, which is left out, widens the least direct gap by 0.05 eV, and may move the onsets by as much.", "The remaining notes are on the crystal's structure and ground state.", "In our tests on crystals of molecules, so narrow a gap in r²SCAN+rVV10 was typically 25 to 40% narrower than HSE06's."]}, "run_times": {"this_property": ["HSE06 single point with band energies (57 atoms, 16 k-points, bands at 5 k-points): 44 s on 32 vCPUs (Intel Xeon).", "r²SCAN+rVV10 single point with independent-particle optics (57 atoms, 32 k-points, 252 bands, k·p interpolation between the k-points): 1.7 min on 16 vCPUs (Intel Xeon).", "r²SCAN+rVV10 single point with independent-particle optics (57 atoms, 32 k-points, 1 k-point for the optics, 82 empty bands): 27 s on 16 vCPUs (AMD EPYC).", "Together these used 58 vCPU-minutes."]}}